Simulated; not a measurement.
{"formula": "HfNi4Si2", "space_group": "P4_2/mnm", "property": "electric field gradients and quadrupole couplings", "method": {"name": "r²SCAN", "program": "our DFT code", "known_error": "In our tests on 74 crystals, 83 quadrupole couplings of various elements lay typically 10% from the measured ones, and within 25% four times in five, though small ones can be far off."}, "notes": ["The gradients are for atoms at rest. Vzz is the tensor's principal value of largest size. A coupling is the size of eQVzz/h, for the isotope's tabulated quadrupole moment Q (Stone, IAEA, INDC(NDS)-0833, 2021).", "Spin–orbit coupling is left out, which can move the gradients at and beside Hf. In our tests it moved some heavy elements' by next to nothing, and Bi's in Bi₂Se₃ by over half.", "The gradient at Ni is less sure than the known error says. In our repeats of gradients over 0.3 × 10²¹ V/m² that passed our other checks, our DFT code's and VASP's sizes differed by over a quarter at 17 of 48 sites of Ni and 12 of 44 of Ir, against 4% of all others."], "caution": "Some of these results are doubtful; see the notes after them.", "structure": {"cell": {"a": 6.895, "c": 3.631}, "sites": [["Hf", "2a", 0, 0, 0], ["Ni", "8i", 0.1594, 0.588, 0], ["Si", "4f", 0.2807, 0.2807, 0]], "relaxed_in": "r²SCAN", "starting_structure": "a guess, made by putting other elements into a structure that a learned potential had relaxed, and scaling its cell"}, "values": {"sites": {"Hf": {"Vzz_1e21_V_per_m2": -5.87, "asymmetry": 0.52, "Vzz_axis": "at right angles to c (towards a neighbouring Si)", "isotope": "177Hf", "quadrupole_coupling_size_MHz": 479, "highest_NQR_line_MHz": 99.7}, "Ni": {"Vzz_1e21_V_per_m2": 0.78, "asymmetry": 0.04, "isotope": "61Ni", "quadrupole_coupling_size_MHz": 3.07, "highest_NQR_line_MHz": 1.54}, "Si": {"Vzz_1e21_V_per_m2": -1.21, "asymmetry": 0.27}}}, "ground_state": {"method": "r²SCAN", "program": "our DFT code", "energy_above_hull_meV_per_atom": 73, "magnetic_order": "none"}, "notes_on_the_results": {"notes": ["At Ni and Si, a coarser mesh of k-points may change the gradient by up to a quarter, or by 0.04 × 10²¹ V/m² where it is small."]}, "run_times": {"this_property": ["Our DFT code, r²SCAN single point with electric field gradients (14 atoms, 1,078 k-points): 16 s on 16 vCPUs (Intel Xeon).", "Our DFT code, r²SCAN single point with electric field gradients (14 atoms, 504 k-points): 33 s on 4 vCPUs (Intel Xeon).", "Together these used 6.5 vCPU-minutes."]}}